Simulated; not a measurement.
{"layers_of": "Br", "formula": "Br", "series": "Only the coverage changes.", "face": "Mo(111)", "about": "Part of a network of reactions for the thermal atomic layer deposition of Mo on itself. The slab was cut from the crystal at rev-vdW-DF2's lattice (a = 3.149 Å), and is 9.7 Å thick, with its lowest 50% of atoms held. In rev-vdW-DF2 its surface energy is 8% above that of the lowest face that was tried, (110). In rev-vdW-DF2's tests of this slab with Cl, CO and an adatom, a finer k-mesh than the energies' moved an energy of adsorption by up to 0.03 eV (1.5%), a wider cell (where the site was the same) by 0.010 eV (0.6%), and more held layers by 0.06 eV (3.7%), where the percentages are of those energies' mean size.", "method": "Plane-wave PAW DFT in our DFT code. rev-vdW-DF2 made the structures and vibrations, from starts that learned potentials proposed, and r²SCAN+rVV10, optB88-vdW and RPBE are single points on those structures. optB88-vdW is close kin to rev-vdW-DF2, so their agreement shows little. RPBE has no dispersion, so it binds large fragments too weakly, to the slab and to each other. A star marks what is adsorbed. Energies are electronic, with no zero-point energy unless they say so. PET-MAD ran with D3 dispersion. The slab is Mo84, with its lowest 42 atoms held, in a cell of 1.20 nm² by 27.5 Å, with a dipole correction. Its k-mesh is 2×2 shifted for structures and 3×3 shifted for energies, which are extrapolated from a Gaussian smearing of 0.2 eV. Each energy had a search for lower electronic states. rev-vdW-DF2's also tested for a magnet, and the other methods have spin only where it found one. Each layer is the lowest that was found with every copy whole and touching the slab, and with no atom of the slab over about 1.8 Å from its site. It has to repeat with the cell, so an order that doesn't fit is missed. Copies may not come within bonding distance, of about 1.25 single bonds, except by metal, Si or B atoms, or as bare P. Nothing here tests a layer against breaking up, or against a compound of the film.", "known_errors": ["Against 9 binding energies of H, O and small molecules on Ru, Rh and Ir, derived from measurements, the mean absolute error was 0.33 eV (29% of the mean size) in rev-vdW-DF2, 0.49 (43%) in r²SCAN+rVV10, 0.33 (29%) in optB88-vdW and 0.29 (25%) in RPBE. In rev-vdW-DF2, all of them were too strong. RPBE's error is mostly that of NH₃ and two alkanes, which it binds too weakly or not at all. In rev-vdW-DF2, 7 differences between them of over 0.2 eV (0.61 on average) were 25% off, and 100% had the right sign. So rev-vdW-DF2 missed our pass mark (0.2 eV and 25%, with differences under 50% off and 85% right in sign). Trends between faces are barely tested. No measured case had a halogen, a precursor or a large ligand, or was on Mo or a compound.", "Against the 7 densest layers seen in vacuum on Ru and Rh, the mean absolute error was 0.10 of a layer (17% of the mean size) in rev-vdW-DF2, 0.14 (23%) in r²SCAN+rVV10, 0.10 (17%) in optB88-vdW and 0.08 (14%) in RPBE. Ours end where one more molecule binds by under 30 kT, partly at assumed temperatures, and Cl's and Br's were 56% and 31% too dense in rev-vdW-DF2, though slow sticking may limit the measured ones. Against 2 measured falls of binding with coverage on Ru, the mean absolute error was 0.18 eV (41% of the mean size) in rev-vdW-DF2, 0.15 (34%) in r²SCAN+rVV10, 0.18 (40%) in optB88-vdW and 0.07 (16%) in RPBE. So rev-vdW-DF2 met our pass mark (20% in the layers, and 0.2 eV and 50% in the falls). No measured case was of a large ligand, or on Mo or a compound.", "For 42 random fragments and faces, a search twice as long from another seed differed by 0.010 eV a copy on average over 216 counts (4% of their mean change with coverage), and 0.24 at worst, where no atom of the slab had moved by over 0.8 Å. Where one had, it was 0.037 eV a copy on average over 69 counts (11% of their mean change with coverage), and 0.23 at worst.", "In 54 random cases with no spin in the narrower cells, VASP's r²SCAN+rVV10 gave the changes in a copy's mean energy with coverage within 0.011 eV of this program's on average (2.4% of their mean size), and 0.05 eV at worst."], "search": "At each count the learned potential PET-MAD began 64 to 80 relaxations, of ordered and random arrangements and of changes to the lowest. Another learned potential also ranked the lowest, with short anneals. DFT relaxed up to 4 of each count, and a lower one may exist.", "reaction": "½ Br2(g) → Br*", "how_to_read": "A further copy's energy is the mean for those added since the row before. Structures have z from the clean slab's highest atom. Only the last listed copy vibrates, with everything else still, and it needn't be a typical one.", "clean_face_in_rev-vdW-DF2": {"sides_Å": [[11.78, 0.0], [-5.89, 10.2]], "repeats_of_its_smallest_cell": 7, "work_function_eV": 4.27, "highest_atoms_Å": "Mo 2.52 6.31 -1.44; Mo 5.88 3.40 -1.44; Mo 9.25 0.48 -1.44; Mo -1.69 4.86 -1.44; Mo 1.68 1.94 -1.44; Mo -0.85 9.23 -1.44; Mo 6.72 7.77 -1.44; Mo -0.01 6.80 -0.72; Mo 3.36 3.88 -0.72; Mo 6.73 0.97 -0.72; Mo 7.57 5.34 -0.72; Mo -0.85 2.43 -0.72; Mo -3.37 9.71 -0.72; Mo 4.20 8.26 -0.72; Mo 1.67 8.74 0.00; Mo 5.04 5.83 0.00; Mo 8.41 2.91 0.00; Mo -2.53 7.28 0.00; Mo 0.83 4.37 0.00; Mo 4.20 1.45 0.00; Mo -0.01 0.00 0.00"}, "layers": [{"copies": 1, "per_nm²": 0.8, "each_further_copy_eV": {"rev-vdW-DF2": -2.83, "r²SCAN+rVV10": -3.14, "optB88-vdW": -2.85, "RPBE": -2.43, "range": "0.71 eV, 25% of their mean size (0.31 eV without RPBE)", "signs": "agree"}, "in_rev-vdW-DF2": {"copies_by_their_bonds": {"Br to 3 Mo": 1}, "bonds_to_the_slab_Å": {"Br–Mo": "2.63 to 2.89"}, "mean_bader_charge_e": -0.55, "work_function_eV": 4.3, "largest_move_of_a_slab_atom_Å": 0.09, "the_last_copy's_wavenumbers_cm-1": "45 47 154", "structure_Å": "Br 1.52 11.04 1.82"}}, {"copies": 3, "per_nm²": 2.5, "each_further_copy_eV": {"rev-vdW-DF2": -2.92, "r²SCAN+rVV10": -3.24, "optB88-vdW": -2.94, "RPBE": -2.48, "range": "0.76 eV, 26% of their mean size (0.32 eV without RPBE)", "signs": "agree"}, "mean_of_all_copies_eV": {"rev-vdW-DF2": -2.89, "r²SCAN+rVV10": -3.21, "optB88-vdW": -2.91, "RPBE": -2.46}, "in_rev-vdW-DF2": {"copies_by_their_bonds": {"Br to 3 Mo": 3}, "bonds_to_the_slab_Å": {"Br–Mo": "2.62 to 2.95"}, "to_the_nearest_other_copy_Å": "4.17", "mean_bader_charge_e": -0.54, "work_function_eV": 4.37, "largest_move_of_a_slab_atom_Å": 0.13, "the_last_copy's_wavenumbers_cm-1": "46 60 156", "structure_Å": "Br 8.23 5.32 1.83; Br -1.20 1.87 1.83; Br 6.40 1.57 1.83"}}, {"copies": 6, "per_nm²": 5.0, "each_further_copy_eV": {"rev-vdW-DF2": -2.98, "r²SCAN+rVV10": -3.32, "optB88-vdW": -3.01, "RPBE": -2.53, "range": "0.79 eV, 27% of their mean size (0.34 eV without RPBE)", "signs": "agree"}, "mean_of_all_copies_eV": {"rev-vdW-DF2": -2.94, "r²SCAN+rVV10": -3.26, "optB88-vdW": -2.96, "RPBE": -2.5}, "in_rev-vdW-DF2": {"copies_by_their_bonds": {"Br to 3 Mo": 6}, "bonds_to_the_slab_Å": {"Br–Mo": "2.61 to 2.93"}, "to_the_nearest_other_copy_Å": "4.00 to 4.01", "mean_bader_charge_e": -0.53, "work_function_eV": 4.45, "largest_move_of_a_slab_atom_Å": 0.13, "the_last_copy's_wavenumbers_cm-1": "47 67 158", "structure_Å": "Br 7.40 5.92 1.84; Br -0.39 6.29 1.84; Br 2.25 0.10 1.84; Br 3.95 3.73 1.84; Br 7.36 0.90 1.84; Br 3.79 7.84 1.84"}}, {"copies": 7, "per_nm²": 5.8, "each_further_copy_eV": {"rev-vdW-DF2": -2.97, "r²SCAN+rVV10": -3.32, "optB88-vdW": -3.0, "RPBE": -2.48, "range": "0.84 eV, 29% of their mean size (0.35 eV without RPBE)", "signs": "agree"}, "mean_of_all_copies_eV": {"rev-vdW-DF2": -2.94, "r²SCAN+rVV10": -3.27, "optB88-vdW": -2.96, "RPBE": -2.49}, "in_rev-vdW-DF2": {"copies_by_their_bonds": {"Br to 3 Mo": 7}, "bonds_to_the_slab_Å": {"Br–Mo": "2.60 to 3.01"}, "to_the_nearest_other_copy_Å": "4.04 to 4.19", "mean_bader_charge_e": -0.53, "work_function_eV": 4.5, "largest_move_of_a_slab_atom_Å": 0.14, "the_last_copy's_wavenumbers_cm-1": "45 65 158", "structure_Å": "Br 3.25 4.46 1.84; Br -0.26 2.39 1.85; Br -3.71 9.30 1.85; Br 6.45 1.51 1.84; Br 3.93 8.71 1.86; Br -0.07 7.34 1.86; Br 8.13 5.19 1.85"}}, {"copies": 8, "per_nm²": 6.7, "each_further_copy_eV": {"rev-vdW-DF2": -2.13, "r²SCAN+rVV10": -2.26, "optB88-vdW": -2.14, "RPBE": -1.45, "range": "0.81 eV, 41% of their mean size (0.13 eV without RPBE)", "signs": "agree"}, "mean_of_all_copies_eV": {"rev-vdW-DF2": -2.84, "r²SCAN+rVV10": -3.15, "optB88-vdW": -2.86, "RPBE": -2.36}, "in_rev-vdW-DF2": {"copies_by_their_bonds": {"Br to 3 Mo": 6, "Br to 1 Mo": 1, "Br to 4 Mo": 1}, "bonds_to_the_slab_Å": {"Br–Mo": "2.43 to 3.09"}, "to_the_nearest_other_copy_Å": "3.61 to 4.00", "mean_bader_charge_e": -0.5, "work_function_eV": 4.82, "largest_move_of_a_slab_atom_Å": 0.14, "the_last_copy_is_bonded": "Br to 3 Mo", "the_last_copy's_wavenumbers_cm-1": "84 93 155", "structure_Å": "Br 0.84 4.37 2.56; Br 6.73 0.97 1.83; Br 8.23 5.26 1.83; Br 2.25 0.12 1.83; Br 3.81 7.72 1.83; Br 4.30 3.75 1.78; Br -0.37 7.68 1.78; Br 10.35 1.68 1.78"}}, {"copies": 9, "per_nm²": 7.5, "each_further_copy_eV": {"rev-vdW-DF2": -1.63, "r²SCAN+rVV10": -1.77, "optB88-vdW": -1.56, "RPBE": -0.74, "range": "1.03 eV, 72% of their mean size (0.21 eV without RPBE)", "signs": "agree"}, "mean_of_all_copies_eV": {"rev-vdW-DF2": -2.71, "r²SCAN+rVV10": -2.99, "optB88-vdW": -2.72, "RPBE": -2.18}, "in_rev-vdW-DF2": {"copies_by_their_bonds": {"Br to 3 Mo": 6, "Br to 4 Mo": 2, "Br to 1 Mo": 1}, "bonds_to_the_slab_Å": {"Br–Mo": "2.42 to 3.06"}, "to_the_nearest_other_copy_Å": "3.39 to 3.72", "mean_bader_charge_e": -0.49, "work_function_eV": 4.88, "largest_move_of_a_slab_atom_Å": 0.15, "the_last_copy_is_bonded": "Br to 3 Mo", "the_last_copy's_wavenumbers_cm-1": "83 100 156", "structure_Å": "Br 0.83 4.37 2.57; Br 6.72 0.97 1.82; Br 8.49 4.91 1.81; Br 2.43 0.52 1.82; Br 3.37 7.68 1.81; Br 6.73 7.77 1.35; Br 4.36 3.84 1.76; Br -0.47 7.69 1.76; Br 10.40 1.59 1.76"}}, {"copies": 11, "per_nm²": 9.2, "each_further_copy_eV": {"rev-vdW-DF2": -0.61, "r²SCAN+rVV10": -0.64, "optB88-vdW": -0.58, "RPBE": 0.14, "range": "0.78 eV, 158% of their mean size (0.06 eV without RPBE)", "signs": "differ, but only by RPBE's"}, "mean_of_all_copies_eV": {"rev-vdW-DF2": -2.32, "r²SCAN+rVV10": -2.57, "optB88-vdW": -2.33, "RPBE": -1.76}, "in_rev-vdW-DF2": {"copies_by_their_bonds": {"Br to 3 Mo": 6, "Br to 1 Mo": 3, "Br to 4 Mo": 2}, "bonds_to_the_slab_Å": {"Br–Mo": "2.55 to 3.06"}, "to_the_nearest_other_copy_Å": "3.32 to 3.41", "mean_bader_charge_e": -0.45, "work_function_eV": 5.51, "largest_move_of_a_slab_atom_Å": 0.16, "the_last_copy_is_bonded": "Br to 1 Mo", "the_last_copy's_wavenumbers_cm-1": "91 99 154", "structure_Å": "Br 8.69 2.02 2.54; Br -3.05 5.26 1.72; Br 5.88 3.40 1.22; Br 0.00 6.79 1.78; Br -3.93 8.92 1.71; Br 6.07 0.00 1.72; Br 2.85 4.93 1.72; Br 3.80 9.13 1.71; Br 3.28 1.65 2.54; Br 0.11 2.34 1.71; Br 5.67 6.52 2.54"}}, {"copies": 12, "per_nm²": 10.0, "each_further_copy_eV": {"rev-vdW-DF2": -0.48, "r²SCAN+rVV10": -0.68, "optB88-vdW": -0.42, "RPBE": 0.37, "range": "1.05 eV, 215% of their mean size (0.26 eV without RPBE)", "signs": "differ, but only by RPBE's"}, "mean_of_all_copies_eV": {"rev-vdW-DF2": -2.17, "r²SCAN+rVV10": -2.41, "optB88-vdW": -2.17, "RPBE": -1.58}, "in_rev-vdW-DF2": {"copies_by_their_bonds": {"Br to 2 Mo": 4, "Br to 4 Mo": 3, "Br to 1 Mo": 3, "Br to 3 Mo": 2}, "bonds_to_the_slab_Å": {"Br–Mo": "2.47 to 3.11"}, "to_the_nearest_other_copy_Å": "3.16 to 3.43", "mean_bader_charge_e": -0.43, "work_function_eV": 5.34, "largest_move_of_a_slab_atom_Å": 0.29, "the_last_copy_is_bonded": "Br to 2 Mo", "the_last_copy's_wavenumbers_cm-1": "81 134 164", "structure_Å": "Br 6.13 2.99 1.24; Br 3.31 1.66 2.59; Br 0.17 6.65 1.71; Br 9.46 1.09 1.21; Br 3.40 8.10 1.81; Br -2.81 8.73 1.84; Br 6.15 9.90 2.67; Br -2.86 4.99 1.63; Br 0.06 3.09 2.01; Br 6.05 6.24 2.46; Br 3.10 4.77 1.70; Br 0.49 10.06 1.95"}}, {"copies": 14, "per_nm²": 11.6, "mean_of_all_copies_eV": {"rev-vdW-DF2": -1.87, "r²SCAN+rVV10": -2.07, "optB88-vdW": -1.86, "RPBE": -1.26}, "in_rev-vdW-DF2": {"copies_by_their_bonds": {"Br to 3 Mo": 6, "Br to 1 Mo": 4, "Br to 2 Mo": 2, "Br to 4 Mo": 2}, "bonds_to_the_slab_Å": {"Br–Mo": "2.50 to 3.09"}, "to_the_nearest_other_copy_Å": "3.00 to 3.25", "mean_bader_charge_e": -0.41, "work_function_eV": 5.75, "largest_move_of_a_slab_atom_Å": 0.97, "the_last_copy_is_bonded": "Br to 1 Mo", "the_last_copy's_wavenumbers_cm-1": "86 92 139", "structure_Å": "Br 3.52 0.00 1.88; Br 1.79 6.30 1.04; Br 0.40 1.61 1.85; Br 7.36 4.98 1.77; Br -1.35 4.30 0.95; Br -4.74 8.23 1.63; Br 9.04 2.20 2.84; Br 3.94 9.36 1.61; Br -1.24 7.10 2.02; Br 1.03 9.13 2.69; Br 3.40 3.32 1.79; Br 4.46 6.26 2.67; Br 6.27 1.87 1.64; Br 0.79 4.42 3.37"}}, {"copies": 15, "per_nm²": 12.5, "mean_of_all_copies_eV": {"rev-vdW-DF2": -1.73, "r²SCAN+rVV10": -1.92, "optB88-vdW": -1.72, "RPBE": -1.13}, "in_rev-vdW-DF2": {"copies_by_their_bonds": {"Br to 3 Mo": 6, "Br to 1 Mo": 5, "Br to 2 Mo": 1, "Br to 4 Mo": 1, "Br to 5 Mo": 1, "Br to 6 Mo": 1}, "bonds_to_the_slab_Å": {"Br–Mo": "2.49 to 3.16"}, "to_the_nearest_other_copy_Å": "2.97 to 3.27", "mean_bader_charge_e": -0.4, "work_function_eV": 5.97, "largest_move_of_a_slab_atom_Å": 0.94, "the_last_copy_is_bonded": "Br to 1 Mo", "the_last_copy's_wavenumbers_cm-1": "78 88 123", "structure_Å": "Br 4.73 10.02 2.41; Br 1.48 10.11 1.93; Br 6.06 2.76 1.03; Br -0.71 3.04 1.72; Br -1.34 9.51 0.94; Br 3.29 7.25 1.65; Br 8.55 5.08 1.83; Br 4.36 1.54 3.32; Br 6.86 7.71 1.08; Br 1.73 0.64 1.84; Br -0.01 6.48 1.73; Br 5.43 5.25 2.74; Br -2.58 7.80 3.25; Br 2.62 3.89 1.81; Br 8.34 2.49 3.26"}}], "denser_layers": "The search stopped once further copies bound over 3.5 eV more weakly than a lone one on PET-MAD. The last rows may lie past any real saturation.", "unevenness": "In rev-vdW-DF2 these counts lie above patches of a thinner and a denser layer: 3 (0.16 eV a cell). Either the copies gather into islands, or the denser layer rebuilds the face, or the cell or the search missed a lower arrangement.", "lower_structures": ["In rev-vdW-DF2, with 14 in the cell, a start in which one of the slab's atoms left its site ended 0.86 eV a cell lower, so that layer is at best metastable."], "whether_the_methods_agree_on_further_copies": {"margin_eV": 0.05, "on_each_member's_sign": {"agree": 6, "disagree": 2}, "on_each_pair's_order": {"agree": 24, "disagree": 0, "too_close_to_tell": 4}}, "doubts": ["Some of these results are doubtful; see the notes after them."], "notes_on_the_results": {"doubts": ["With 14, 15 in the cell, atoms of the slab move by up to 1.0 Å, which the listed structures don't show. So those energies include a lifting of atoms or a rebuilding of the face, which wasn't searched for itself. They can lie several eV a cell above the lowest, so no further copy's energy is listed between such a row and the next."]}, "run_times": ["a search for a fragment's layers with the learned potential PET-MAD (100 atoms): 2,216 s on 16 vCPUs (AMD EPYC).", "anneals by molecular dynamics, and relaxations with a learned potential, and not DFT, 10 runs (85 to 99 atoms): 111 to 158 s each on one shared H100.", "relaxations with a learned potential, and not DFT, 10 runs (85 to 99 atoms): 1 to 3 s each on one shared H100.", "rev-vdW-DF2 relaxation of a slab in our DFT code, 40 runs (84 to 99 atoms): 71 to 896 s each on 16 vCPUs (AMD EPYC, Intel Xeon).", "rev-vdW-DF2 single point on a slab in our DFT code, with a search for lower electronic states, 11 runs (84 to 99 atoms): 73 to 1,278 s each on 16 vCPUs (AMD EPYC, Intel Xeon).", "r²SCAN+rVV10 single point on a slab in our DFT code, with a search for lower electronic states, 11 runs (84 to 99 atoms): 220 to 951 s each on 16 vCPUs (AMD EPYC, Intel Xeon).", "optB88-vdW single point on a slab in our DFT code, with a search for lower electronic states, 11 runs (84 to 99 atoms): 70 to 320 s each on 16 vCPUs (AMD EPYC, Intel Xeon).", "RPBE single point on a slab in our DFT code, with a search for lower electronic states, 11 runs (84 to 99 atoms): 64 to 292 s each on 16 vCPUs (AMD EPYC, Intel Xeon).", "rev-vdW-DF2 force constants of an adsorbate by finite differences in our DFT code, 10 runs (85 to 99 atoms): 95 to 453 s each on 16 vCPUs (AMD EPYC, Intel Xeon).", "a run of our DFT code that needed more memory (90 atoms): 569 s on 16 vCPUs (AMD EPYC).", "rev-vdW-DF2 single point on a slab in our DFT code, with a search for lower electronic states (90 atoms): 837 s on 32 vCPUs (Intel Xeon)."]}